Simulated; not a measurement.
{"formula": "La15Y4In", "space_group": "P4/mmm", "property": "relaxed structure and formation energy", "method": {"name": "r²SCAN", "program": "dft", "known_error": "On alloys and other crystals with few anions or none in our tests, it missed measured formation enthalpies by 0.05 eV per atom and volumes by 1.5% on average. Its competing phases and elements may have used any of our builds. Put on one zero, their energies agreed within 0.13 meV per atom in nine of ten, but about one magnetic run in fifty ended in another state."}, "notes": ["A learned potential took the relaxation's first steps, and DFT finished it. No distortion of lower symmetry was looked for, except any that an order of spins or orbitals brings, so the crystal may be unstable against one.", "The hull is built from a list of measured and predicted phases of these elements, in the same method. Most of those were relaxed by a learned potential and then loosely by DFT, which in a few left the potential's cell as it was.", "In our tests the cohesive energies of 22 transition metals missed by 0.4 eV per atom on average, and a compound carries its elements' errors in proportion.", "The states at the Fermi level are averaged over about 0.1 eV.", "A label such as La1 counts that element's sites, in the structure's order.", "The formation energy is relative to double hcp La, hcp Y (ferromagnetic in r²SCAN, unlike the real metal; the moments lower that metal by about 40 meV per Y atom) and tetragonal In.", "Our list of phases has no other structure of this formula, so none was compared.", "r²SCAN can give a metal moments that are too large, or that the real one lacks, and can choose the wrong order."], "structure": {"cell": {"a": 5.265, "c": 26.111}, "sites": [["La", "1a", 0, 0, 0], ["La", "2e", 0, 0.5, 0.5], ["La", "2g", 0, 0, 0.1976], ["La", "2g", 0, 0, 0.3991], ["La", "4i", 0, 0.5, 0.0963], ["La", "4i", 0, 0.5, 0.2984], ["Y", "2h", 0.5, 0.5, 0.1994], ["Y", "2h", 0.5, 0.5, 0.3994], ["In", "1c", 0.5, 0.5, 0]], "relaxed_in": "r²SCAN", "before_relaxation": {"source": "a calculated one from the Alexandria database", "space_group": "P4/mmm", "cell": {"a": 5.178, "c": 26.104}, "sites": [["La", "1a", 0, 0, 0], ["La", "2e", 0, 0.5, 0.5], ["La", "2g", 0, 0, 0.1985], ["La", "2g", 0, 0, 0.3987], ["La", "4i", 0, 0.5, 0.0965], ["La", "4i", 0, 0.5, 0.2987], ["Y", "2h", 0.5, 0.5, 0.1982], ["Y", "2h", 0.5, 0.5, 0.3996], ["In", "1c", 0.5, 0.5, 0]]}}, "values": {"formation_energy_eV_per_atom": -0.063, "energy_above_hull_meV_per_atom": 15, "cohesive_energy_eV_per_atom": 3.96, "band_gap_eV": 0.0, "states_at_fermi_level_per_eV_per_atom": 1.02, "unenhanced_sommerfeld_coefficient_mJ_per_K2_per_mol_of_atoms": 2.41, "density_g_per_cm3": 5.86, "volume_Å3_per_atom": 36.19, "magnetic_order": "antiferromagnetic", "kind_of_order_is_decided_in_this_method": true, "net_moment_μB_per_formula_unit": 0.0, "dimensions_of_bonding": 3, "is_polar": false, "nearest_neighbours_Å": {"La–In": 3.64, "La–La": 3.64, "La–Y": 3.69}, "neighbours": {"La1": "8 La at 3.64 Å and 4 In at 3.72 Å [cuboctahedron]", "La2, La3, La4 and La6": "4 Y at 3.69 to 3.73 Å and 8 La at 3.72 to 3.73 Å [cuboctahedron]", "La5": "8 La (2 at 3.64, 4 at 3.72 and 2 at 3.73 Å), 2 In at 3.64 Å and 2 Y at 3.76 Å [cuboctahedron]", "Y1 and Y2": "12 La at 3.69 to 3.76 Å [cuboctahedron]", "In": "12 La (8 at 3.64 and 4 at 3.72 Å) [cuboctahedron]"}, "energy_above_that_mixture_meV_per_atom": 15}, "notes_on_the_results": {"notes": ["The La₃In in the mixture lies 6 meV per atom below a measured form, which is in space group Pm-3m (COD 1538828)."]}, "run_times": {"relaxation_and_ground_state": ["The learned potential PET-MAD, first guess at the structure, which DFT may not use (20 atoms): 24 s on 4 vCPUs (Intel Xeon).", "r²SCAN single point, 2 runs (20 atoms): 26 s (50 k-points, light settings) and 64 s (25 k-points, spin-polarised) on 4 vCPUs (AMD EPYC).", "r²SCAN single point, 79 runs (spin-polarised, light settings): from 17 s (20 atoms, 50 k-points) to 12 min (40 atoms, 50 k-points) on 16 vCPUs, summing to 2.7 h.", "r²SCAN relaxation, 6 runs (spin-polarised): from 56 s (20 atoms, 50 k-points, 6 steps) to 10 min (20 atoms, 324 k-points, 4 steps) on 16 vCPUs, summing to 26 min.", "r²SCAN single point with band energies (40 atoms, 162 k-points, bands at 44 k-points, spin-polarised): 5.4 min on 16 vCPUs (AMD EPYC).", "Together these used 51 vCPU-hours."]}}